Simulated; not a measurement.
{"material": "amorphous Si₃₈As₂₉Se₃₃", "nominal_atomic_percent": {"As": 29.0, "Se": 33.0, "Si": 38.0}, "how_its_cells_were_made": "A learned potential (a NEP) cooled 6 melts of about 100 atoms (starting temperature 1200 K) at 0.7 K/ps, under 0.3 GPa, and another, PET-MAD, annealed them. VASP, in r²SCAN+rVV10 without spin, then relaxed each glass's atoms and volume at 0 K. The melts were cooled under a load, which was chosen to bring six trial glasses near their measured densities. So fast a quench leaves more disorder than a real glass has, and the composition may really crystallise or unmix.", "cell": "Number 6 of 6. One cell's values scatter about the glass's.", "atoms_in_the_cell": {"As": 30, "Se": 34, "Si": 39}, "structure": {"method": "A learned potential's quench, last relaxed in r²SCAN+rVV10 by our DFT code.", "cubic_cell_side_angstrom": 14.183, "positions_angstrom": {"As": [[7.01, 10.71, 0.34], [4.06, 3.3, 5.33], [2.84, 0.15, 13.53], [7.51, 6.82, 13.77], [7.05, 2.11, 2.79], [0.4, 4.18, 5.79], [10.71, 9.05, 12.46], [7.43, 10.21, 11.0], [1.32, 7.56, 0.05], [13.89, 9.38, 0.01], [8.84, 0.49, 14.06], [3.76, 2.29, 0.21], [12.45, 4.66, 3.71], [2.19, 13.36, 10.28], [8.81, 9.69, 1.67], [5.01, 6.63, 0.01], [0.32, 0.52, 13.08], [2.24, 5.16, 2.3], [4.82, 0.81, 7.86], [8.03, 10.87, 3.73], [13.32, 4.83, 12.3], [3.41, 0.96, 11.3], [7.07, 13.83, 12.54], [4.53, 8.47, 12.55], [13.43, 11.48, 10.82], [1.18, 0.74, 6.63], [0.11, 0.7, 10.62], [1.12, 8.3, 11.91], [9.39, 12.85, 2.87], [8.43, 2.76, 0.85]], "Se": [[11.97, 12.16, 0.18], [0.91, 12.78, 3.56], [12.7, 7.76, 9.79], [4.8, 11.1, 8.68], [2.85, 6.88, 5.64], [11.2, 12.32, 10.76], [11.61, 3.37, 7.9], [0.02, 2.35, 1.65], [7.97, 13.07, 8.92], [8.9, 1.69, 5.76], [11.72, 7.2, 0.9], [6.84, 8.47, 7.41], [10.24, 9.84, 8.5], [12.14, 0.81, 4.78], [10.39, 2.23, 2.17], [1.32, 11.13, 14.01], [5.14, 8.01, 2.0], [11.73, 10.37, 4.77], [0.68, 9.11, 3.22], [4.88, 5.0, 11.54], [3.88, 10.61, 3.85], [7.98, 6.18, 3.34], [13.46, 7.83, 6.6], [11.8, 1.92, 11.56], [8.79, 6.76, 10.17], [9.96, 6.49, 6.41], [6.28, 4.92, 8.05], [6.33, 12.87, 5.61], [11.27, 14.17, 8.25], [8.69, 2.46, 9.85], [1.41, 3.97, 12.57], [1.37, 10.56, 6.71], [3.14, 7.66, 9.2], [5.51, 13.23, 1.74]], "Si": [[6.81, 8.95, 12.92], [1.69, 10.78, 4.42], [8.19, 11.72, 12.7], [3.34, 1.75, 3.69], [2.38, 4.86, 4.63], [9.38, 9.0, 10.46], [1.62, 5.9, 9.04], [13.86, 12.39, 13.01], [4.13, 12.43, 5.21], [11.87, 6.81, 3.21], [7.41, 7.75, 1.77], [3.19, 11.83, 7.22], [14.06, 4.61, 2.09], [2.43, 14.07, 4.73], [5.4, 1.57, 9.99], [4.96, 1.28, 2.05], [10.94, 1.87, 9.56], [2.18, 2.9, 6.8], [11.02, 1.55, 6.63], [0.95, 6.26, 6.76], [9.8, 7.23, 4.23], [0.1, 6.44, 10.82], [7.51, 0.61, 10.41], [9.98, 0.77, 3.96], [4.92, 3.86, 9.57], [6.75, 6.93, 9.12], [13.62, 6.02, 0.22], [9.1, 8.56, 6.98], [9.59, 9.49, 4.87], [5.97, 12.93, 7.9], [1.68, 2.54, 10.77], [4.88, 7.1, 10.62], [13.01, 8.47, 4.43], [2.71, 13.92, 8.09], [12.93, 9.24, 11.58], [10.53, 11.41, 12.72], [7.63, 14.13, 1.9], [2.21, 2.83, 1.96], [2.62, 3.74, 8.95]]}}, "density": {"method": "The volume that VASP's r²SCAN+rVV10 gave after the learned potential's quench.", "known_error": "It was about 4% under the measured density in 32 chalcogenide glasses and films.", "g_per_cm3": 3.51}, "thermal_conductivity": {"method": "Calculated by the harmonic theory of Allen and Feldman, in r²SCAN+rVV10 without spin, by our plane-wave PAW DFT code. That relaxed the cell's atoms again at its volume, to 0.003 eV/Å, and found its force constants by perturbation theory, at 300 eV and Γ. They were interpolated to 4×4×4 wavevectors. The long-ranged forces of the Born charges are left out in this cell, where the filled and empty levels at that k-point, which may be a defect's, lie within 0.5 eV, and the levels there are smeared by 0.05 eV. A mode's diffusivity sums its couplings to the others by the heat flux, and we gave that sum's delta function a Gaussian's standard deviation of 0.58 meV, which is four spacings of the lower half of the modes. The modes have Bose–Einstein statistics, and the structure is frozen at every temperature. Anharmonicity, the long free paths of sound waves, any electrons' heat and a film's interfaces are left out.", "known_error": "It usually reads low, and it failed its check on changes. For about 35 chalcogenide glasses and films at room temperature, it gave a median of about 0.75 of the measured value, and 0.6 to 1.15 for eight in ten. Most bulk selenides read about 0.7, as did Ge₂Sb₂Te₅, the best-measured film, while one laboratory's films and two Te-rich glasses mostly read high. It followed the changes among bulk Ge–Ga–Se glasses, but among like tellurides it did worse than assuming none. Other temperatures are unchecked, and many such glasses soften or crystallise below 600 K.", "at_300_k_w_per_m_k": 0.175, "along_x_y_and_z_at_300_k_w_per_m_k": [0.154, 0.153, 0.218], "by_temperature_w_per_m_k": {"100 K": 0.147, "150 K": 0.161, "200 K": 0.168, "250 K": 0.172, "300 K": 0.175, "400 K": 0.178, "500 K": 0.179, "600 K": 0.18}}, "run_times": ["r²SCAN+rVV10 relaxation, perturbation theory and Allen–Feldman sums in our DFT code (103 atoms): 730 s on 16 vCPUs (AMD EPYC)."]}